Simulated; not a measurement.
{"formula": "MgZn2Mn3O8", "space_group": "P1", "property": "band gap", "method": {"name": "HSE06, without phonons or spin–orbit coupling", "program": "dft", "known_error": "In our tests on 44 magnetic insulators of 3d metals, HSE06 missed the measured gap, mostly an edge of absorption, by 0.7 eV on average, and was usually too wide."}, "notes": ["Whether the gap is direct is judged in the zone of the magnetic cell, which is twice as large as the crystal's primitive cell and folds its bands.", "The remaining notes are on the crystal's structure and ground state.", "r²SCAN+U can choose the wrong magnetic order, or give one to a crystal that really has none."], "caution": "The crystal's structure or ground state is in some doubt; see the notes after the results.", "structure": {"cell": {"a": 5.072, "b": 5.503, "c": 5.897, "alpha": 63.13, "beta": 86.19, "gamma": 82.53}, "sites": [["Mg", "1a", 0, 0, 0], ["Zn", "1a", 0.4717, 0.2199, 0.6491], ["Zn", "1a", 0.5259, 0.7994, 0.3534], ["Mn", "1a", -0.0033, 0.7381, 0.718], ["Mn", "1a", 0.0041, 0.2722, 0.2707], ["Mn", "1a", 0.503, 0.5066, 0.0112], ["O", "1a", 0.133, 0.1105, 0.6086], ["O", "1a", 0.1679, 0.6066, 0.1221], ["O", "1a", 0.3014, 0.1216, 0.1416], ["O", "1a", 0.3533, 0.5757, 0.682], ["O", "1a", 0.6642, 0.4407, 0.3306], ["O", "1a", 0.7008, 0.8926, 0.8517], ["O", "1a", 0.8544, 0.3875, 0.9319], ["O", "1a", 0.861, 0.9374, 0.3553]], "relaxed_in": "r²SCAN+U (U = 1.7 eV on Mn)", "starting_structure": "a calculated one from the Materials Project"}, "values": {"band_gap_eV": 2.4, "gap_type": "indirect", "least_direct_gap_eV": 2.56, "sizes_of_the_largest_moments_within_atomic_spheres_μB": {"Mn": 3.34}}, "ground_state": {"method": "r²SCAN+U", "program": "dft", "energy_above_hull_meV_per_atom": 98, "band_gap_eV": 1.09, "magnetic_order": "antiferromagnetic"}, "notes_on_the_results": {"notes": ["The remaining notes are on the crystal's structure and ground state.", "Learned potentials relaxed some other structures of this formula and put them higher, and DFT didn't calculate them, so one may still be lower."]}, "run_times": {"this_property": ["HSE06 single point with band energies (28 atoms, 24 k-points, bands at 7 k-points, spin-polarised): 95 s on 16 vCPUs (AMD EPYC)."]}}